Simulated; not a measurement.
{"formula": "MoGe2", "space_group": "Pnma", "property": "electron–phonon coupling and superconductivity", "method": {"name": "An attempt at harmonic phonons and their coupling to the electrons by linear response in r²SCAN, without spin–orbit coupling, and then at the isotropic Eliashberg equations, with an assumed μ* of 0.13, the conventional value (arXiv:cond-mat/9604124), which we take at the phonons' root mean square energy", "program": "dft"}, "notes": ["The DFT code relaxed the crystal again in r²SCAN, where its volume is the same. Linear response gave its harmonic phonons and their coupling to the electrons, on a mesh that stands for a supercell 11 Å wide. The electrons' smearing of 0.4 eV, with which the phonons were calculated, can hide a weak charge-density wave. For the sums over the Fermi surface, the phonons and their coupling were interpolated onto a much denser mesh."], "caution": "Some of these results are doubtful; see the notes after them.", "structure": {"cell": {"a": 6.349, "b": 3.462, "c": 8.575}, "sites": [["Mo", "4c", 0.2498, 0.25, 0.1711], ["Ge", "4c", 0.0632, 0.25, 0.8685], ["Ge", "4c", 0.1352, 0.25, 0.4597]], "relaxed_in": "r²SCAN", "starting_structure": "a measured one from the Crystallography Open Database"}, "values": {"electron_phonon_coupling_lambda": null, "superconducting_temperature_K": null}, "ground_state": {"method": "r²SCAN", "program": "dft", "energy_above_hull_meV_per_atom": 0, "magnetic_order": "none"}, "notes_on_the_results": {"notes": ["No value is given. It is a semimetal or a poor metal, with a plasma energy of 1.3 eV in r²SCAN, whose few carriers depend too much on the functional and the mesh.", "The run's numbers follow all the same. They may be far off.", "Coupling: λ = 0.06, with 0.10 states per eV per atom at r²SCAN's Fermi level. The phonons that couple have a logarithmic mean of 22.5 meV and a root mean square of 25.8 meV, so λ⟨ω²⟩ = 41 meV². That product goes inversely as the mass of the atoms that move, so it weighs light atoms most, and compares the strength of scattering only between crystals of like masses. The highest phonon is 39.1 meV.", "Phonons under 25.9 meV give half of λ. By wavevector, the 9% of the zone that couples most strongly gives half. The three lowest of the 36 branches give 10%. By the atoms that move, Mo gives 0.02 and Ge gives 0.04.", "Transition: the isotropic Eliashberg equations give none down to 0.1 K with an assumed repulsion of μ* = 0.13, or even 0.10.", "The coupling makes the electrons 1 + λ = 1.06 times as heavy, and with that their heat capacity over the temperature is γ = 0.72 mJ/(mol K²) per formula unit. The bands alone give a plasma energy of E = 1.3 eV and a Fermi speed of v = 0.32 × 10⁶ m/s, in the mean over directions. With no isotropic transition, no gap, penetration depth or coherence length is given.", "With an eighth of the points on the mesh for the Fermi surface, λ comes out 3% lower. The density of states on the mesh for the Fermi surface is 4% above the converged one, so λ is probably about as much too high. The figure that is given for the states at the Fermi level is the converged one, and not the mesh's. The phonons' own mesh wasn't refined. At q = (0, 0, 0.5), q = (0, 0.5, 0.5), q = (0.5, 0, 0.5) and q = (0.5, 0.5, 0.5) in the reciprocal axes of the cell that is given, where a distortion would double the primitive cell, the phonons are merely interpolated, so an instability there could be missed."], "on_the_method": {"known_error": "In our tests on 39 superconductors it gave 0.3 to 5.5 times the measured transition temperature, and typically 1.3 times, on 20 its λ was typically 1.5 times the value inferred from experiment, and a few metals that hardly superconduct, or don't, got transitions of up to 12 K. Those runs had passed the checks that this one failed."}}, "run_times": {"this_property": ["r²SCAN single point, 2 runs (12 atoms): 4 s (48 k-points) and 30 s (490 k-points) on 4 vCPUs.", "r²SCAN relaxation (12 atoms, 192 k-points, 3 steps): 16 s on 4 vCPUs (AMD EPYC 9R45).", "r²SCAN DFPT electron–phonon coupling with its ground state, Boltzmann resistivity and Eliashberg equations (12 atoms, 216 k-points, 8-point q-mesh, 4,096-point fine k- and q-mesh): 82 min on 60 vCPUs (Intel Xeon).", "Together these used 82 vCPU-hours."]}}